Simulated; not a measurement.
{"formula": "Cs2UI2Cl4", "space_group": "I4/mmm", "property": "band gap", "method": {"name": "HSE06, without phonons or spin–orbit coupling", "program": "dft", "known_error": "We have no test on such magnets, and in our tests on four magnetic dioxides of actinides HSE06 missed the measured gap by 0.3 eV on average."}, "notes": ["Spin–orbit coupling, which is left out, splits a partly filled f shell, and may change this gap markedly.", "Coordinates of k are in the reciprocal axes of the conventional cell.", "The remaining notes are on the crystal's structure and ground state.", "The ground state's moments on uranium are the spins alone, without the orbital moments that spin–orbit coupling brings. The real moments on uranium, and their order, may be quite different, or they may vanish.", "r²SCAN+U can choose the wrong magnetic order, or give one to a crystal that really has none."], "caution": "Some of these results are doubtful; see the notes after them.", "structure": {"cell": {"a": 7.993, "c": 11.275}, "sites": [["Cs", "4d", 0, 0.5, 0.25], ["U", "2a", 0, 0, 0], ["I", "4e", 0, 0, 0.2714], ["Cl", "8h", 0.2308, 0.2308, 0]], "relaxed_in": "r²SCAN+U (U = 1 eV on uranium)", "starting_structure": "a calculated one from the Alexandria database"}, "values": {"band_gap_eV": 3.08, "gap_type": "direct", "valence_top_at": "Γ", "conduction_bottom_at": "Γ", "least_direct_gap_eV": 3.08, "band_gap_with_spin_orbit_eV": null, "sizes_of_the_largest_moments_within_atomic_spheres_μB": {"U": 1.86}}, "ground_state": {"method": "r²SCAN+U", "program": "dft", "energy_above_hull_meV_per_atom": 8, "band_gap_eV": 1.75, "band_gap_with_spin_orbit_eV": 1.61, "magnetic_order": "ferromagnetic", "kind_of_order_is_decided_in_this_method": false}, "notes_on_the_results": {"notes": ["Both edges belong to the majority spin.", "The conduction bands are as low at the zone-boundary point k = (0.5, 0.5, 0), to within 0.01 eV.", "HSE06's state is the lower of two that were found with the d or f orbitals filled differently, by 96 meV per atom.", "HSE06 with spin–orbit coupling isn't set up here for magnets. The change that the coupling makes in r²SCAN+U would leave a gap of 2.93 eV, but what it does to this partly filled shell there needn't hold in HSE06.", "The remaining notes are on the crystal's structure and ground state.", "The magnetic order is undecided, since the lowest states are too close to rank with confidence. The spins lie 8.0 Å or more apart and hardly couple, so they would be paramagnetic at all but the lowest temperatures."]}, "run_times": {"this_property": ["HSE06 single point with band energies, 2 runs (9 atoms, 3×3×3 k-mesh, bands at 4 k-points, spin-polarised): 85 s to 2.9 min each on 16 vCPUs (AMD EPYC).", "PBEsol+U single point, 6 runs (9 atoms, 2×2×2 k-mesh, spin-polarised): 4 s to 1.7 min each on 4 vCPUs, summing to 6.0 min.", "PBEsol+U search for the lowest filling of the orbitals (9 atoms, 2×2×2 k-mesh, spin-polarised, light settings): 5.1 min on 4 vCPUs (Intel Xeon).", "Together these used 1.9 vCPU-hours."]}}